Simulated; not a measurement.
{"film": "amorphous GeSe", "guest": "Pb", "charge": "0", "method": "Plane-wave PAW DFT in our DFT code, at Γ, in fixed periodic cells with one added atom of the guest. Many starts were proposed by a learned potential, and r²SCAN found every structure here, with a cutoff of 330 eV, coarse grids and a held total spin. Energies are single points at those structures, with a free spin and the program's search for lower electronic states, in r²SCAN, r²SCAN+rVV10 and PBEsol at 570 eV, and in HSE06 and DD-PBE0 at 510 eV. (The cutoffs are smooth, and the program's warnings quote their upper ends, 10% higher.) Another method may prefer another site, spin or path than r²SCAN's. DD-PBE0 is PBE0 with 1/ε∞ of exact exchange, here 0.11. A full shell with a wide gap was tested for a magnetic state only in r²SCAN. There is no spin–orbit coupling, and no thermal or zero-point term. A cell's highest filled and lowest empty Kohn–Sham levels are given where they lie at the guest, shifted for its images, which can put them outside the gap.", "cells": "The film is modelled by 6 periodic cells, with no surface, which were chosen from 10 for a low energy and a wide gap. First a learned NEP potential quenched them from the melt at a median rate of about 0.5 K/ps under 0.3 GPa, and the learned PET-MAD-S 1.6 annealed those. r²SCAN, in an earlier build of our DFT code, then aged each by keeping whichever of over 100 local disturbances lowered it, and r²SCAN+rVV10 relaxed it to zero stress. This record uses 2 of them.", "check_against_measurements": "This film and charge haven't been checked. In the method's main check, which it missed, singly charged ions' barriers in SiO₂ and As₂Se₃ were about a quarter too low. Six looser comparisons were from 56% too low to 31% too high, and four disputed or doubtful measurements were missed by factors of 2 to 9.", "known_errors": "Cells' barriers scatter by a median 21% of their mean. A missed chain leaves a barrier too high, and a missed site too low. Searched twice as hard from another seed, 11 barriers under 2.8 eV moved by a mean of 7% (37% at worst). Higher ones are usually too high: 11 moved by a mean of 12% (39% at worst), mostly downwards. The RPA, at r²SCAN's structures, differed from 113 full shells' barriers by a mean of 4%, and VASP's r²SCAN from 14 barriers by 1%. In cells four times as large, 9 barriers at charge +1 moved by a mean of 1.4%, and 3 other saddles weren't found again. Real films have rarer and deeper traps, and other defects, than a few small cells do.", "film_alone": {"atoms_in_a_cell": {"Ge": 52, "Se": 52}, "density_g_per_cm3": 4.72, "r²SCAN_permittivity_at_Γ_as_a_median_of_three_cells": {"static": 15.19, "optical": 8.98}, "gap_at_Γ_eV": {"r²SCAN": 0.98, "r²SCAN+rVV10": 0.97, "PBEsol": 0.78, "HSE06": 1.33, "DD-PBE0": 1.3}}, "definitions": "A cell's barrier is the highest top on the lowest chain of hops found that takes the guest from its lowest site to a site at least 10 Å away, and counts from the lowest site. The search, in r²SCAN, pulled the guest from the low sites in many directions, ran elastic bands between some of them, converged the saddles that mattered, and relaxed to both sides of each. The other methods were run only at the first site and r²SCAN's one or two highest tops, so they can miss their own highest. It's that atom's own barrier, with no field and no other defect. The charge is the whole cell's, and the barrier has no correction for its images. The film's strain energy is that of its atoms as they stand, with the guest taken away, over the untouched film. Its lasting change compares the last site with the first, each emptied and relaxed. Two of the film's atoms count as bonded up to 0.33 Å over their covalent radii's sum, unless both are Si, Ge, B or P and they share two or more N, O or C neighbours. A bond is listed as broken or made only if their distance also changes by over 0.5 Å, and a metal's contacts with metals, Si or Ge aren't listed.", "this_charge's_mean_energy_over_the_stablest_at_mid-gap_eV": {"r²SCAN": 0.0, "HSE06": 0.0}, "mean_barrier_eV": {"r²SCAN": 1.1, "r²SCAN+rVV10": 1.11, "PBEsol": 0.91, "HSE06": 1.08, "DD-PBE0": 1.07}, "methods_spread_percent_of_r²SCAN's": 18, "methods_agree_on_the_cells'_order": true, "rates": {"about": "log₁₀ of the rate a second of such a move, from each method's mean barrier, with an assumed prefactor of 10¹³ a second, no field, and the film and the charge unchanged. An error of 0.2 eV is 1.5 powers of ten at 400 °C.", "100 °C": {"r²SCAN": -1.9, "r²SCAN+rVV10": -2.0, "PBEsol": 0.7, "HSE06": -1.6, "DD-PBE0": -1.5, "r²SCAN's_slowest_and_fastest_cells": [-6.1, 2.5]}, "400 °C": {"r²SCAN": 4.8, "r²SCAN+rVV10": 4.7, "PBEsol": 6.2, "HSE06": 4.9, "DD-PBE0": 5.0, "r²SCAN's_slowest_and_fastest_cells": [2.4, 7.2]}}, "by_cell": {"cell 1": {"search": "199 pulls and 13 bands met 81 sites and 19 converged saddles, in 9,731 force calls, of which the last 3,627 gained little or nothing.", "barrier_eV": {"r²SCAN": 0.78, "r²SCAN+rVV10": 0.79, "PBEsol": 0.72, "HSE06": 0.75, "DD-PBE0": 0.79}, "r²SCAN": {"lowest_site": {"film's_bonds_changed": {"broken": {"Ge–Se": 2}, "made": {"Ge–Ge": 1, "Ge–Se": 2}}, "neighbours_Å": "Se 2.95, Se 3.00, Se 3.04, Se 3.07, Se 3.10", "guest's_Bader_charge_e": 0.96, "cell's_moment_μB": 0, "film's_strain_energy_eV": 1.39, "atoms_within_3.6_Å_of_the_guest_xyz": "Se -2.41 -1.29 -1.13; Se 1.29 -0.42 -2.67; Se -1.19 0.85 2.67; Se 1.25 -2.33 1.55; Se -0.91 2.30 -1.86; Se 2.46 2.33 -0.05"}, "highest_top": {"distance_from_the_lowest_site_Å": 4.7, "film's_bonds_changed_since_then": "none", "neighbours_Å": "Ge 2.79, Se 2.85, Se 2.87, Se 3.10, Se 3.23", "guest's_Bader_charge_e": 0.89, "cell's_moment_μB": 0, "film's_strain_energy_eV": 1.71, "atoms_within_3.6_Å_of_the_guest_xyz": "Ge 1.29 -2.38 0.69; Se -2.04 1.55 1.24; Se 1.97 1.33 -1.61; Se 1.11 0.19 2.88; Se -0.59 -3.04 -0.93; Ge -2.05 2.29 -1.11"}, "hops": [{"top_eV": 0.47, "neighbours_at_the_top_Å": "Se 2.95, Se 3.01, Se 3.02, Se 3.02, Se 3.23", "next_site_eV": 0.16, "neighbours_there_Å": "Se 2.83, Se 2.92, Se 2.93, Ge 2.96", "guest_moves_Å": 3.9, "film's_largest_move_Å": 0.8, "lesser_sites_passed": 2}, {"top_eV": 0.78, "neighbours_at_the_top_Å": "Ge 2.79, Se 2.85, Se 2.87, Se 3.10, Se 3.23", "next_site_eV": 0.0, "neighbours_there_Å": "Se 2.87, Se 2.94, Se 2.98, Se 3.21", "guest_moves_Å": 4.2, "film's_largest_move_Å": 1.2, "lesser_sites_passed": 1}, {"top_eV": 0.26, "neighbours_at_the_top_Å": "Se 2.86, Se 2.91, Se 2.98, Se 3.09", "next_site_eV": 0.14, "neighbours_there_Å": "Se 2.88, Se 3.01, Se 3.02", "guest_moves_Å": 2.6, "film's_largest_move_Å": 1.8}, {"top_eV": 0.25, "neighbours_at_the_top_Å": "Se 2.93, Se 2.94, Se 3.00", "next_site_eV": 0.14, "neighbours_there_Å": "Se 2.88, Se 2.89, Se 2.93", "guest_moves_Å": 0.8, "film's_largest_move_Å": 1.3}, {"top_eV": 0.45, "top_is": "a site with next to no barrier beside it", "neighbours_at_the_top_Å": "Se 2.93, Se 2.97, Ge 3.12, Se 3.25", "next_site_eV": 0.45, "neighbours_there_Å": "Se 2.93, Se 2.97, Ge 3.12, Se 3.25", "guest_moves_Å": 1.7, "film's_largest_move_Å": 0.6}], "film's_bonds_changed_at_the_end": {"broken": {"Ge–Se": 2}, "made": {"Ge–Se": 1}}, "lasting_change_in_the_film_eV": -0.49}}, "cell 2": {"search": "129 pulls and 5 bands met 82 sites and 14 converged saddles, in 5,618 force calls, of which the last 3,914 gained little or nothing.", "barrier_eV": {"r²SCAN": 1.41, "r²SCAN+rVV10": 1.42, "PBEsol": 1.09, "HSE06": 1.42, "DD-PBE0": 1.35}, "r²SCAN": {"lowest_site": {"film's_bonds_changed": {"broken": {"Ge–Se": 5}, "made": {"Ge–Se": 4, "Ge–Ge": 1}}, "neighbours_Å": "Se 2.80, Se 2.92, Se 3.08, Se 3.15", "guest's_Bader_charge_e": 0.91, "cell's_moment_μB": 0, "film's_strain_energy_eV": 1.66, "atoms_within_3.6_Å_of_the_guest_xyz": "Se 1.36 2.37 0.63; Se 1.93 -1.34 1.74; Se -1.21 0.68 2.75; Se 1.84 -1.87 -1.75; Se -0.04 1.27 -3.04; Ge 1.33 -3.21 0.31; Ge -1.27 -3.32 0.35"}, "highest_top": {"distance_from_the_lowest_site_Å": 5.0, "film's_bonds_changed_since_then": "none", "neighbours_Å": "Ge 2.87, Se 2.88, Se 2.99, Se 3.16", "guest's_Bader_charge_e": 0.84, "cell's_moment_μB": 0, "film's_strain_energy_eV": 2.37, "atoms_within_3.6_Å_of_the_guest_xyz": "Ge -0.64 2.27 -1.62; Se -0.19 1.83 2.22; Se -0.25 -2.86 -0.83; Se 2.47 -0.67 1.85; Se 2.37 0.28 -2.63; Ge -0.59 -3.20 1.53"}, "hops": [{"top_eV": 0.98, "neighbours_at_the_top_Å": "Se 2.79, Ge 2.82", "next_site_eV": 0.82, "neighbours_there_Å": "Ge 2.85, Se 2.90, Se 2.97, Ge 3.01, Se 3.01", "guest_moves_Å": 3.9, "film's_largest_move_Å": 0.5, "lesser_sites_passed": 1}, {"top_eV": 1.41, "neighbours_at_the_top_Å": "Ge 2.87, Se 2.88, Se 2.99, Se 3.16", "next_site_eV": 0.91, "neighbours_there_Å": "Ge 2.81, Se 2.92, Se 3.08, Se 3.18, Se 3.19", "guest_moves_Å": 2.7, "film's_largest_move_Å": 0.4}, {"top_eV": 1.23, "top_is": "a site with next to no barrier beside it", "neighbours_at_the_top_Å": "Ge 2.83, Se 2.91, Se 2.94, Se 2.97, Se 3.15", "next_site_eV": 0.65, "neighbours_there_Å": "Ge 2.86, Ge 2.89, Se 2.92, Se 3.01", "guest_moves_Å": 4.1, "film's_largest_move_Å": 0.8, "lesser_sites_passed": 1}, {"top_eV": 1.0, "neighbours_at_the_top_Å": "Ge 2.88, Ge 2.89, Se 3.02, Se 3.02, Se 3.24", "next_site_eV": 0.91, "neighbours_there_Å": "Ge 2.93, Se 2.94, Se 2.96, Ge 3.05, Se 3.10", "guest_moves_Å": 0.8, "film's_largest_move_Å": 1.1, "lesser_sites_passed": 1}], "film's_bonds_changed_at_the_end": {"broken": {"Ge–Se": 3}, "made": {"Ge–Se": 3}}, "lasting_change_in_the_film_eV": -0.95}}}, "run_times": ["further relaxations at one charge, in r²SCAN at the searches' cutoff, in our DFT code, 2 runs (105 atoms): 138 to 143 s each on one H100.", "a stretch of the search for hops, in r²SCAN at the searches' cutoff, in our DFT code, 2 runs (105 atoms): 772 to 1,355 s each on one H100.", "single points in r²SCAN, with the search for lower states, in our DFT code, 8 runs (104 to 105 atoms): 360 to 1,961 s each on 8 vCPUs (AMD EPYC 9755).", "single points in r²SCAN, then r²SCAN+rVV10, then PBEsol, with the search for lower states, in our DFT code, 5 runs (105 atoms): 517 to 699 s each on 8 vCPUs (AMD EPYC 9755).", "single points in HSE06, then DD-PBE0, with the search for lower states, in our DFT code, 5 runs (105 atoms): 46 to 68 s each on one H100.", "relaxations of the film with the guest taken out, in r²SCAN at the searches' cutoff, in our DFT code, 2 runs (104 atoms): 821 to 831 s each on 4 vCPUs (AMD EPYC 9755).", "bands that could complete a lower chain, in r²SCAN at the searches' cutoff, in our DFT code (105 atoms): 23 s on one H100."]}